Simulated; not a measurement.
{"formula": "Au4Ga2Sn", "space_group": "R-3m", "property": "optical response and colour of a metal", "method": {"name": "r²SCAN", "program": "dft", "known_error": "In our tests on 21 metals, its reflectance near 633 nm missed the measured one by 4 percentage points in the median, but by 19 to 28 in copper, TiN and AuAl₂, and in an earlier test by 38 in VN."}, "notes": ["The spectrum is that of independent particles, without local fields or spin–orbit coupling. The free electrons' damping isn't calculated, but taken as 0.1 eV. The transitions between bands are smeared by 0.1 eV, and their lifetimes, which would smooth peaks and dips, are left out.", "A reflectance is a flat surface's at normal incidence, and the colour is that of its mirror reflection in daylight. They and ε are means over polarisations. The film is free-standing and has that mean ε, and the sunlight is AM1.5G. The sphere is far smaller than the wavelength, and a value for a range is a mean over photon energy. The dip is the lowest clear local minimum from 390 to 750 nm, and its place is only rough.", "r²SCAN puts the filled d bands of Au too high, so any transitions from them begin too low, in a true metal by some tenths of an eV.", "The lowest plasmon is taken as the first energy at which ε₁ rises through zero with an ε₂ under 2, or under 5 if that zero is sharp. The strongest peak of energy loss can lie far higher. Over 8 eV ε₁ often grazes zero, so the plasmon can be many eV wide, and another zero could have counted. Its energy hasn't been tested against measurement."], "values": {"unscreened_plasma_energy_of_free_electrons_eV": 7.36, "least_unscreened_plasma_energy_over_polarisations_eV": 7.16, "polarisation_of_plasmon_and_onset": "none, as they are those of the mean ε", "lowest_plasmon_eV": 10.54, "interband_onset_eV": null, "reflectance_percent": {"450 nm": 79, "550 nm": 76, "633 nm": 78, "650 nm": 78}, "permittivity_at_633_nm": {"ε1": -21, "ε2": 18}, "dip_in_reflectance": {"wavelength_nm": 520, "reflectance_percent": 74}, "interband_ε2": {"0.5 eV": 94, "0.75 eV": 53, "1 eV": 38, "1.25 eV": 36, "1.5 eV": 27, "2 eV": 17, "3 eV": 5.9, "5 eV": 3.5}, "plasmonic_quality_−ε1/ε2_at_633_nm": 1.2, "colour_CIELAB": {"L*": 90, "a*": 2, "b*": -2, "C*": 2}, "sunlight_absorbed_by_an_opaque_piece_percent": 20, "daylight_through_a_10_nm_film_percent": 21, "width_of_hyperbolic_range_eV": 0.0, "absorption_of_a_small_sphere_in_water_um2_per_um3": {"400 to 700 nm": 11, "700 to 1350 nm": 2.3}, "mean_interband_ε2_from_800_to_2500_nm": 45}, "structure": {"cell": {"a": 4.241, "c": 27.56}, "sites": [["Au", "6c", 0, 0, 0.1061], ["Au", "6c", 0, 0, 0.3861], ["Ga", "6c", 0, 0, 0.201], ["Sn", "3a", 0, 0, 0]], "relaxed_in": "r²SCAN", "starting_structure": "a calculated one from the Alexandria database"}, "ground_state": {"method": "r²SCAN", "program": "dft", "energy_above_hull_meV_per_atom": 62, "magnetic_order": "none"}, "notes_on_the_results": {"notes": ["The free electrons' plasma energy is 7.36 eV (7.5 across c and 7.2 along c). The mean ε₁ first rises through zero at 9.35 eV, but with an ε₂ of 2.1 that is too damped to count as a plasmon. With such a loss a zero counts only if its width is under a fifth of its energy, and this one's width is more than that energy. The lowest zero that is sharp, or has little loss, is the plasmon at 10.54 eV.", "The mean ε₂ of the transitions between bands is already over 1 at 0.3 eV, the lowest energy that is looked at, so no onset is given. A clear window, in which it stays under 1 just above the plasmon, is looked for only where the plasmon lies under 5 eV.", "The absorption of a small sphere of it in water has no strong, clear peak between 0.5 and 5 eV, but rises to 127 μm² per μm³ by 5 eV. The sphere's plasmon needs ε₁ near −3.5 and a small ε₂."]}, "run_times": {"this_property": ["r²SCAN single point with independent-particle optics (7 atoms, 400 k-points, 102 bands, k·p interpolation between the k-points): 56 s on 4 vCPUs (AMD EPYC)."]}}